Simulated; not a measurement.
{"formula": "GeVO4", "space_group": "I4_1md", "property": "piezoelectric response", "method": {"name": "r²SCAN+U (U = 1 eV on V), from the Berry phases and stresses of strained cells, the Born charges and the vibrations at Γ, at 0 K, with those charges from Berry phases, and with the electronic permittivity in HSE06, in its magnetic order and averaged over that order's domains", "program": "dft", "known_error": "In our tests of r²SCAN on three crystals like wurtzite, d₃₃ was 2 to 20% from the measured one, and a soft crystal's coefficients, or those whose electrons' and atoms' parts largely cancel, can be much further off; none of those tests was on a magnet."}, "notes": ["The coefficients are the independent ones of one structural domain, in Voigt's notation, with x along a and y in the plane of a and b. e is for a held strain, and d for a free crystal.", "The remaining notes are on the crystal's structure and ground state.", "r²SCAN+U can choose the wrong magnetic order, or give one to a crystal that really has none.", "A U can give moments to a compound with one d electron that really has none, as it does the metal SrVO₃, and VO₂, whose ions really pair."], "caution": "Some of these results are doubtful; see the notes after them.", "structure": {"cell": {"a": 6.237, "c": 5.897}, "sites": [["Ge", "4a", 0, 0, 0], ["V", "4a", 0, 0, 0.4977], ["O", "8b", 0, 0.1944, 0.2452], ["O", "8b", 0, 0.1993, 0.7611]], "relaxed_in": "r²SCAN+U (U = 1 eV on V)", "starting_structure": "a calculated one from the Alexandria database"}, "values": {"largest_longitudinal_e_C_per_m2": 1.5, "largest_longitudinal_d_pC_per_N": 4.3, "largest_shear_d_pC_per_N": 5.3, "size_of_hydrostatic_d_pC_per_N": 0.7, "largest_longitudinal_g_mV_m_per_N": 19.4, "largest_thickness_coupling_k2_percent": 2.0, "largest_shear_thickness_coupling_k2_percent": 1.5, "largest_clamped_film_e31f_C_per_m2": 0.94, "largest_harvesting_figure_GPa": 2.6, "e_C_per_m2": {"e15": 0.43, "e31": 0.19, "e33": -1.5}, "d_pC_per_N": {"d15": 2.7, "d31": 1.8, "d33": -4.3}, "elastic_constants_GPa": {"C11": 520, "C12": 32.7, "C13": 188, "C33": 504, "C44": 157, "C66": 73.0}}, "ground_state": {"method": "r²SCAN+U", "program": "dft", "energy_above_hull_meV_per_atom": 0, "magnetic_order": "antiferromagnetic"}, "notes_on_the_results": {"notes": ["Perturbation theory here doesn't take r²SCAN with spin, so the electronic permittivity, on which k² and g rest in part, is HSE06's. The field's k-mesh was a little too coarse. So HSE06's response is corrected by half of the change that PBEsol+U shows from that mesh to a converged one, since HSE06's electronic permittivity changed by about that share in our tests. Uncorrected, the mean electronic permittivity is 5.49. In our tests HSE06's electronic permittivity was 5% below the measured one in MnO, and 7 to 25% below PBEsol+U's in four oxides.", "The longitudinal e is largest in size along c, at −1.50 C/m². Of that, 0.00 comes from the electrons with the atoms held, and −1.50 from the atoms' shifts, which follow the vibration at 321 cm⁻¹ (75% O and 22% V, by kinetic energy).", "A plate's most nearly longitudinal thickness vibration has a coupling k² of up to 2.0%, with the plate's normal along c. Along it, the static permittivity with the cell held is 24.4, and the stiffness against stretching is 504 GPa. A shear thickness vibration's k² is up to 1.5%, with the normal along (x, y, z) = (0.37, 0.37, 0.85). Its motion is along (x, y, z) = (0.62, 0.62, −0.47), with an e of 0.70 C/m² in size and a stiffness at zero field of 126 GPa. The static permittivity along that normal is 29.4.", "In a film that its substrate holds in the plane, the transverse coefficient e₃₁,f, which is the charge on its faces for a stretch in the plane, is up to 0.94 C/m² in size, with the film's normal along (x, y, z) = (0.62, 0.62, 0.49). With that normal, e₃₁,f is −0.94 C/m² for a stretch along (x, y, z) = (−0.35, −0.35, 0.87), against −0.05 for one across that. Of the −0.94, −0.09 comes from the electrons with the atoms held, and −0.85 from the atoms' shifts, to which the vibration at 321 cm⁻¹ (75% O and 22% V, by kinetic energy) gives −0.50. The harvesting figure e₃₁,f²/ε is up to 2.6 GPa, with the normal along (x, y, z) = (0.29, 0.80, 0.52), where the film's relative permittivity is 37.6.", "In size, the largest longitudinal d is 4.3 pC/N, along c. The largest voltage coefficient g of a plate with electrodes on its faces, which is d over the free crystal's permittivity, both along its normal, is 19.4 mV m/N, along c. The largest shear coefficient of any cut is 5.3 pC/N in size, with the field along any direction 32° from c, and the shear in a plane that contains the field. The hydrostatic coefficient, which is the polarisation that an equal pressure on all sides gives, is 0.7 pC/N in size. For a field along the polar axis, in whichever sense gives the larger result, the least of the three principal strain coefficients is −1.8 pC/N.", "For comparison, the crystal was relaxed again and calculated wholly in PBEsol, with a U of 2.4 eV on V. Its volume there is 0.5% larger. That gives a largest longitudinal e of 1.04 C/m² and d of 3.2 pC/N. That relaxation, and any run in PBEsol with phonons or Berry phases, count in this record's times, but not in its values."]}, "run_times": {"this_property": ["r²SCAN+U finite-difference Γ-point phonons with their ground state (24 atoms, 75 k-points, spin-polarised): 41 min on 16 vCPUs (AMD EPYC).", "r²SCAN+U single point with Berry-phase polarisation, 54 runs (24 atoms, spin-polarised): from 92 s (144 k-points) to 4.0 min (196 k-points) on 16 vCPUs (AMD EPYC), summing to 2.3 h.", "HSE06 single point (24 atoms, 18 k-points, spin-polarised): 3.4 min on 16 vCPUs (AMD EPYC).", "HSE06 DFPT permittivity and Born charges with their ground state (24 atoms, 18 k-points, spin-polarised): 40 min on 16 vCPUs (AMD EPYC).", "PBEsol+U single point, 6 runs (24 atoms, spin-polarised): from 15 s (30 k-points, light settings) to 24 s (48 k-points) on 4 vCPUs (AMD EPYC), summing to 1.9 min.", "PBEsol+U single point, 2 runs (24 atoms, 192 k-points, spin-polarised): 21 to 28 s each on 16 vCPUs (AMD EPYC).", "PBEsol+U search for the lowest filling of the orbitals, 3 runs (24 atoms, 16 k-points, spin-polarised, light settings): 9 to 27 s each on 4 vCPUs (AMD EPYC), summing to 49 s.", "PBEsol+U single point with band energies, 4 runs (24 atoms, 192 k-points, spin-polarised): from 25 s (bands at 41 k-points) to 49 s (bands at 87 k-points) on 16 vCPUs (AMD EPYC), summing to 2.5 min.", "PBEsol+U DFPT permittivity and Born charges with their ground state, 2 runs (24 atoms, spin-polarised): 77 s (18 k-points) and 7.8 min (96 k-points, 384-point k-mesh for the field's response in a reduced basis) on 16 vCPUs (AMD EPYC).", "PBEsol+U relaxation (24 atoms, 48 k-points, spin-polarised, 6 steps): 23 s on 16 vCPUs (AMD EPYC).", "PBEsol+U DFPT Γ-point phonons, permittivity and Born charges with their ground state (24 atoms, 96 k-points, 384-point k-mesh for the field's response in a reduced basis, spin-polarised): 75 min on 16 vCPUs (AMD EPYC).", "PBEsol+U single point with Berry-phase polarisation, 9 runs (24 atoms, 196 k-points, spin-polarised): 1.8 to 3.1 min each on 16 vCPUs (AMD EPYC), summing to 21 min.", "Together these used 88 vCPU-hours."]}}